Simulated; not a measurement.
{"formula": "NaPmS2", "space_group": "R-3m", "property": "relaxed structure and formation energy", "method": {"name": "r²SCAN", "program": "our DFT code", "known_error": "On compounds of trivalent lanthanides with 4f in the core in our tests, it missed measured volumes by 1.5% and five formation enthalpies by 0.1 eV per atom on average. Its competing phases and elements may have used any of our builds. Put on one zero, their energies agreed within 0.13 meV per atom in nine of ten, but about one magnetic run in fifty ended in another state."}, "notes": ["A learned potential took the relaxation's first steps, and DFT finished it. No distortion of lower symmetry was looked for, except any that an order of spins or orbitals brings, so the crystal may be unstable against one.", "The hull is built from a list of measured and predicted phases of these elements, in the same method. Most of those were relaxed by a learned potential and then loosely by DFT, which in a few left the potential's cell as it was.", "The density takes Pm's mass number as 145.", "The formation energy is relative to bcc Na, double hcp Pm and orthorhombic S₈.", "Pm is calculated as trivalent, with its 4f electrons held in the core, so their moment and levels are left out. Its PAW file is pslibrary's, regenerated with an added f projector that was set by agreement with VASP.", "Holding 4f in the core leaves false steps in formation energy from one lanthanide to the next. The energy above the hull mostly cancels these steps. A frozen 4f shell overstates the lanthanides' contraction. In our r²SCAN tests against measured cells, insulators' volumes were typically 2% too large with Pr or Nd and 1 to 2% too small with Dy to Tm, against 0.5% too large with Y, La or Lu.", "Promethium has no stable isotope, so this crystal is radioactive.", "The gap in r²SCAN is usually too narrow, but the 4f levels that are left out, above all Pr's and Tb's, can really lie inside a wide gap, and make the real one narrower still."], "structure": {"cell": {"a": 4.092, "c": 19.912}, "sites": [["Na", "3a", 0, 0, 0], ["Pm", "3b", 0, 0, 0.5], ["S", "6c", 0, 0, 0.2447]], "relaxed_in": "r²SCAN", "before_relaxation": {"source": "a calculated one from the Alexandria database", "space_group": "R-3m", "cell": {"a": 4.101, "c": 20.074}, "sites": [["Na", "3a", 0, 0, 0], ["Pm", "3b", 0, 0, 0.5], ["S", "6c", 0, 0, 0.244]]}}, "values": {"formation_energy_eV_per_atom": -2.096, "energy_above_hull_meV_per_atom": 0, "band_gap_eV": 2.56, "gap_is_direct": false, "least_direct_gap_eV": 3.19, "density_g_per_cm3": 4.0, "volume_Å3_per_atom": 24.06, "magnetic_order_without_4f_moments": "none", "dimensions_of_bonding": 3, "is_polar": false, "nearest_neighbours_Å": {"Pm–S": 2.83, "Na–S": 2.95}, "neighbours": {"Na": "6 S at 2.95 Å [NaS₆ octahedron]", "Pm": "6 S at 2.83 Å [PmS₆ octahedron]", "S": "3 Pm at 2.83 Å and 3 Na at 2.95 Å"}, "lowest_mixture_of_other_formulas": [{"formula": "NaPm5S8", "space_group": "I-4", "share_of_atoms": 0.7, "formation_energy_eV_per_atom": -2.306, "structure_is_by_analogy": true}, {"formula": "Na2S", "space_group": "Fm-3m", "share_of_atoms": 0.3, "formation_energy_eV_per_atom": -1.274, "structure_is_from": "the Materials Project"}], "energy_above_that_mixture_meV_per_atom": -100}, "notes_on_the_results": {"notes": ["Through its 6 S, Na shares edges with 6 Na and 6 Pm, and corners with 6 Pm. Through its 6 S, Pm shares edges with 6 Na and 6 Pm, and corners with 6 Na.", "Learned potentials relaxed some other structures of this formula and put them higher, and DFT didn't calculate them, so one may still be lower. The nearest is in space group I4_1/amd, and is estimated to lie about 10 meV per atom higher.", "The relaxed crystal is itself among the listed phases, one built by analogy with a form of NaSmS₂.", "No moments survive from a start with parallel spins.", "The band gap is indirect, from Γ to the zone-boundary point k = (0, 0.5, 1). The least direct gap lies at the zone-boundary point k = (0, 0.5, 1). Here k is in the reciprocal axes of the conventional cell."]}, "run_times": {"relaxation_and_ground_state": ["The learned potential PET-OMat, first guess at the structure, which DFT may not use (4 atoms): 7 s on 4 vCPUs (Intel Xeon).", "Our DFT code, r²SCAN single point, 2 runs (4 atoms): 8 s (108 k-points, spin-polarised) and 8 s (500 k-points) on 4 vCPUs (Intel Xeon).", "Our DFT code, r²SCAN relaxation (4 atoms, 108 k-points, 5 steps): 9 s on 4 vCPUs (Intel Xeon).", "Our DFT code, r²SCAN single point with band energies, 2 runs (4 atoms, 108 k-points): 6 s (bands at 8 k-points) and 7 s (bands at 68 k-points) on 4 vCPUs (Intel Xeon).", "Together these used 3.0 vCPU-minutes."]}}